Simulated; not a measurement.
{"title": "A matched pair for the selective deposition of Ru: Ru(EtCp)₂, with aniline as the inhibitor, on Ru(0001) and on Si₂N₂O", "precursor": "Ru(EtCp)₂ [bis(ethylcyclopentadienyl)ruthenium]", "inhibitor": "aniline", "co-reactant": "H₂ [hydrogen]", "series": ["Selective deposition: Ru(EtCp)₂ [bis(ethylcyclopentadienyl)ruthenium], after aniline, on two surfaces. The first is bare Ru(0001), and the second is each member in turn"], "method": "Plane-wave PAW DFT, on periodic slabs. Learned potentials quenched any glass and proposed the poses and paths, and r²SCAN+rVV10 refined the lowest, so it gives the structures, bond lengths and charges. The other functionals' energies are single points on those structures, with hybrids only where the slab has a gap. A lower pose or path may exist, and only a few sorts of first reaction were searched. On a layer those were up to three sorts at what is left of the surface, and one attack on the inhibitor.", "known_errors": "Such calculations failed our test of whether they predict a measured selectivity. A kinetic rule, which we fixed beforehand, turned their energies into a call of growth on one surface, on the other, or with no selectivity. It was right for 22 of 50 published cases (44%), where always saying “no selectivity” is right for 25. Of the 25 selective cases it got 6 and had 3 backwards, and it called 9 of the other 25 selective. Where all the functionals agreed it was right for 19 of 38. On 24 further cases it got 11, as does that same guess. This tests the slabs, the energies and that rule together, and says nothing of any one energy's accuracy. The simpler comparisons of rates that are given here weren't tested themselves, and neither they nor the methods' agreement should be read as a forecast of whether or where a film grows. Each surface is one small, ideal patch, which is taken to stay as it is. A rate is that of the most reactive site that was found, however scarce, so a face with few such sites can seem as reactive as one with many. Steps, grain boundaries, dirt, later reactions, the precursor's decomposition in the gas and the growth of nuclei are left out, so a ratio of first steps' rates isn't a film's selectivity. This method's transition states missed our check against measurements: r²SCAN+rVV10 put 18 of 19, mostly of small molecules on silicon and metals, lower against the gas than experiments do, and was off by 0.38 eV on average (76% of their mean size, or 3.7 decades in a rate at 250 °C), and rev-vdW-DF2 by 0.30 eV (59%). A second check judged r²SCAN+rVV10's mean errors by pass marks that we fixed beforehand. Its measurements are mostly of small molecules, and its desorptions mostly of weakly bound ones, near 200 K. The 55 free-energy barriers to desorption from metals were 22% off, mostly too high, which passes, but is no better than guessing one value for all (rev-vdW-DF2 was 30% off, mostly too low, and misses). Without Au and Ag r²SCAN+rVV10's error is 32%, which would miss. The 31 on bare oxides and graphite were 18% off, which passes (rev-vdW-DF2 was 29% off, and misses). The 20 prefactors of desorption were 1.5 decades off, mostly too high, which only just passes, but is no better than guessing one value for all. The 16 free-energy barriers to a first reaction on metals were 26% off, mostly too low, which misses (rev-vdW-DF2 was 26% off, mostly too low, and misses). The 14 free-energy barriers to a layer's decomposition on metals were 51% off, mostly too high, which misses, and is no better than guessing one value for all (rev-vdW-DF2 was 50% off, and misses). The worst was four times too high, in a perfect layer that left its fragments no free site, and 3 more layers gave no value. The 10 chances that a precursor reacts at a collision were 4.2 decades off, too high in 8, which misses, and is no better than guessing one value for all (rev-vdW-DF2 was 4.0 decades off, too high in 8, and misses). About half of those references are our estimates from the dose that saturates a face, whereas the calculation is for its best site. The 12 chances that H₂ or CH₄ reacts at a collision with a metal were 1.6 decades off, too high in 12, which passes (rev-vdW-DF2 was 1.0 decades off, too high in 10, and passes). The 43 full layers' densities were 27% off, which misses. On metals the outcome was right for 42 of 43 molecules that react on heating, and 18 of 27 that leave whole, which misses. Another 5 of its slowest cases hadn't ended. No rate was checked for a precursor of Mo, Ru or Hf, on a native oxide, or for any precursor on a layer. The Si₂N₂O slab isn't in its lowest form. The values here count from the slab as it was prepared, unless they say otherwise.", "definitions": "Energies are electronic ones, in eV, with no zero-point term. A binding energy, a top and a reaction energy count from the surface and the molecule apart, and are negative where they lie lower. A reaction's top is its highest saddle, or what stands in for one, and its products may lie higher still. Its barrier is that top above the whole molecule's bound state, as it's given. No barrier was searched between that state and the gas or a path's start, so the desorption barrier is taken as the binding's size. A reaction's values are those of the site where its path was followed, and its product may lie lower at another. A table of the fastest reaction's rates takes each method's own fastest at each temperature. But on a layer each reaction's way in from the gas was followed too, and gives the top where it's the harder step. A layer's loss counts from the intact layer, with any co-reactant apart. It's that of one of the better-held molecules, so a weaker one may go sooner, and the last ones later. A method that has no value for it is given r²SCAN+rVV10's in the fates. Those and the uptakes are a freshly dosed layer's, before any co-reactant. A star marks what is bound to the surface, and ·H a molecule or ligand that has taken up a hydrogen.", "rates": {"about": "Rates are by transition-state theory, from each named method's energies on r²SCAN+rVV10's structures, with a value for each temperature. The spread is the range of the methods' logarithms. rev-vdW-DF2 and optB88-vdW are close kin, so their agreement shows little. Gases are ideal, with their translation, rigid rotation, symmetry number and spin. Calculated vibrations are r²SCAN+rVV10's harmonic ones, of the whole molecule and of the surface's light atoms that it engages. A small imaginary one counts as real, and any under 50 cm⁻¹ is raised to that. Estimated vibrations come from a rule of ours, which turns a gas's rigid motions into soft vibrations and is fitted to calculated ones, so their prefactors are only typical ones. On 919 calculated states, most of them outside that fit, it misses the free energy's thermal part by 12% on average (about 13-fold in a rate at 280 °C), and by far more with bulky ligands, so it's shifted to match a like calculated state where there is one. For a bulky precursor that is bonded or reacting on an insulator's layer, that shift instead comes from fits of ours to how tightly its structure is held, made on about 4,000 calculated states. With each face left out in turn, they miss those states' thermal part by 5% on average (about threefold in a rate at 250 °C). They're less sure in the most crowded states, and at a top that is no saddle. On a conductor's layer the same fits are used, and are less sure, since they were made on insulators. They're corrected there by half of their mean miss on the clean face, for that precursor or else for others. Every site is taken to cover 0.2 nm², to match the calculated one, to ignore its neighbours and to trap each molecule that strikes it while it's empty. Desorption follows from that by detailed balance. “At once” marks a constant over kT/h, about 10¹³ s⁻¹, where this theory fails and no spread is given. A reaction's rate is how fast an unreacted site is converted for good, if that were its only reaction. A product can fall back until its by-product leaves, or until a further step uses it up, which is assumed to take a second. Only the time that a site spends unreacted is counted, so a rate can exceed that step's. A layer's group that leaves as a molecule counts as lost only once it's in the gas. An H atom that splits off an arriving molecule on a metal is assumed not to return. The rate includes the wait for a molecule, so it can't exceed the collisions, and methods that all reach that limit may still differ on the barrier. Tunnelling, other conformers and a weakly bound molecule's free gliding are left out, so the spread isn't the whole error. These are single steps on an ideal face, and not rates of growth.", "celsius": [150, 250, 350], "pressures_Pa": {"precursor": 10, "inhibitor": 100, "co-reactant": 100}}, "surfaces": {"Ru(0001)": {"is": "bare Ru(0001)", "work_function_eV": {"r²SCAN+rVV10": 5.15}}, "Si₂N₂O": {"is": "amorphous Si₂N₂O with 1.7 NH₂, 3.4 OH and 3.4 NH per nm²", "note": "This is one patch of 1.2 nm² of one glass, whose sites differ from each other and from other patches'. Its top has tetrahedra that share an edge, which may be unusually reactive.", "slab's_band_edges_from_the_vacuum_eV": {"r²SCAN+rVV10": {"highest_filled": -5.58, "lowest_empty": -1.13}, "HSE06-D3(BJ)": {"highest_filled": -6.24, "lowest_empty": -1.03}}}}, "precursor_on_the_clean_surfaces": {"Ru(0001)": {"cell": "1.01 nm², 64 atoms before the gas, 3×3 k-points and 510 eV", "doubts": ["Some of these results are doubtful; see the notes after them."], "whole_molecule": {"held_by": "3 bonds between its Ru and the face's Ru and 5 bonds between its C and the face's Ru", "shortest_distances_Å": {"its Ru to the face's Ru": 2.56, "its C to the face's Ru": 2.14}, "its_most_stretched_bond": "Ru–C, by 114%", "bader_charge_of_the_bound_molecule_e": -0.38, "binding_energy_eV": {"r²SCAN+rVV10": -3.15, "rev-vdW-DF2": -2.7, "optB88-vdW": -2.62, "spread": "0.53 eV (17%)"}, "vibrations": "calculated", "desorption": {"log10_prefactor_per_second_at_250_C": 18.1, "log10_rate_constant_per_second": {"r²SCAN+rVV10": [-20.3, -13.0, -8.0], "rev-vdW-DF2": [-15.0, -8.6, -4.3], "optB88-vdW": [-14.0, -7.9, -3.7], "spread": [6.3, 5.1, 4.3]}}}, "fastest_reaction_by_r²SCAN+rVV10_at_250_C": {"equation": "Ru(EtCp)₂ → C₁₄H₁₇Ru* + H*, by C–H scission", "doubts": ["Its top is the highest structure on the lowest way through all that DFT's search calculated, and may be no true saddle.", "Some of these results are doubtful; see the notes after them."], "sort": "scission of one of its C–H bonds", "lengths_at_its_top_Å": {"C–H, parting": 1.44}, "bader_charge_of_the_gas's_atoms_at_its_end_e": -0.59, "barrier_eV": {"r²SCAN+rVV10": 0.21, "rev-vdW-DF2": 0.18, "optB88-vdW": 0.22, "spread": "0.04 eV (19%)"}, "reaction_energy_eV": {"r²SCAN+rVV10": -3.94, "rev-vdW-DF2": -3.44, "optB88-vdW": -3.31, "spread": "0.63 eV (16%)"}, "vibrations": "calculated", "log10_prefactor_per_second_at_250_C": 13.0, "notes_on_the_results": {"doubts": ["An approximate top stands in for its transition state, so its rate is rough.", "On its path the molecule comes near its periodic image, so the values include that contact."]}}, "other_reactions": [{"equation": "Ru(EtCp)₂ → Ru(EtCp)* + EtCp*", "no_result": "DFT followed it, but its top, its product or its rate was unsound, so its values are left out. As calculated it wasn't clearly faster than those that are given, though it might be."}], "notes_on_the_results": {"doubts": ["The bound molecule comes within 2.3 Å of its periodic image, so its energy includes that contact.", "The bound molecule has a bond far longer than in the gas (Ru–C, by 114%), so it's only loosely called whole. Its binding, and the barriers that count from it, are those of a molecule that has already opened or partly come apart."]}}, "Si₂N₂O": {"cell": "1.18 nm², 115 atoms before the gas, 1×1 k-points and 540 eV", "whole_molecule": {"held_by": "no bond or hydrogen bond, going by distances", "shortest_distances_Å": {"its Ru to the face's H": 2.87}, "bader_charge_of_the_bound_molecule_e": 0.04, "binding_energy_eV": {"r²SCAN+rVV10": -0.97, "rev-vdW-DF2": -0.84, "optB88-vdW": -1.14, "HSE06-D3(BJ)": -1.05, "ωB97M-V": -1.05, "spread": "0.30 eV (31%)"}, "vibrations": "calculated", "desorption": {"log10_prefactor_per_second_at_250_C": 17.4, "log10_rate_constant_per_second": {"r²SCAN+rVV10": [7.3, 9.3, 10.6], "rev-vdW-DF2": [8.9, 10.5, 11.6], "optB88-vdW": [5.3, 7.6, 9.2], "HSE06-D3(BJ)": [6.3, 8.5, 9.9], "ωB97M-V": [6.3, 8.4, 9.9], "spread": [3.6, 2.9, 2.4]}}}, "fastest_reaction_by_r²SCAN+rVV10_at_250_C": {"equation": "N–H* + Ru(EtCp)₂ → N–Ru(EtCp)* + EtCpH", "doubts": ["Its rate, and any one energy for its whole equation, let the by-product leave as the product takes its settled form, which has more bonds to the face. No barrier to that was searched for, so the rate is an upper limit."], "sort": "exchange of its EtCp with the face's N–H", "lengths_at_its_top_Å": {"N–H, parting": 1.38, "H–C, forming": 1.33, "Ru–N, forming": 2.16}, "barrier_eV": {"r²SCAN+rVV10": 2.23, "rev-vdW-DF2": 2.16, "optB88-vdW": 2.11, "HSE06-D3(BJ)": 2.45, "ωB97M-V": 2.65, "spread": "0.54 eV (24%)"}, "reaction_energy_with_the_by_product_in_the_gas_eV": {"r²SCAN+rVV10": 2.08, "rev-vdW-DF2": 2.07, "optB88-vdW": 1.84, "HSE06-D3(BJ)": 2.08, "ωB97M-V": 2.13, "spread": "0.29 eV (14%)"}, "vibrations": "calculated and estimated", "log10_prefactor_per_second_at_250_C": 12.0}, "other_reactions": [{"equation": "O–H* + Ru(EtCp)₂ → O–Ru(EtCp)* + EtCpH", "doubts": ["Some of these results are doubtful; see the notes after them."], "r²SCAN+rVV10": {"reaction_energy_with_the_by_product_in_the_gas_eV": 2.13, "the_same_with_the_product_settled_to_a_lower_form_which_the_rates_do_not_use_eV": 2.03}, "notes_on_the_results": {"doubts": ["Its rate has the by-product leave before the product takes its settled form. If the two go together, the reaction may last more readily than its rate says, by up to 1.0 decades in r²SCAN+rVV10 at 250 °C."]}}]}}, "inhibitor_on_the_clean_surfaces": {"Ru(0001)": {"cell": "1.01 nm², 64 atoms before the gas, 3×3 k-points and 510 eV", "whole_molecule": {"held_by": "3 bonds between its C and the face's Ru and 1 bond between its N and the face's Ru", "shortest_distances_Å": {"its C to the face's Ru": 2.15, "its N to the face's Ru": 2.21}, "its_most_stretched_bond": "C–C, by 4%", "bader_charge_of_the_bound_molecule_e": -0.29, "binding_energy_eV": {"r²SCAN+rVV10": -3.48, "rev-vdW-DF2": -3.03, "optB88-vdW": -2.75, "spread": "0.73 eV (21%)"}, "vibrations": "calculated", "desorption": {"log10_prefactor_per_second_at_250_C": 19.0, "log10_rate_constant_per_second": {"r²SCAN+rVV10": [-22.2, -14.3, -8.9], "rev-vdW-DF2": [-16.8, -10.0, -5.3], "optB88-vdW": [-13.5, -7.2, -3.0], "spread": [8.7, 7.1, 5.9]}}}, "fastest_reaction_by_r²SCAN+rVV10_at_250_C": {"equation": "aniline → NHPh* + H*, by N–H scission", "doubts": ["Some of these results are doubtful; see the notes after them."], "sort": "scission of its N–H bond", "lengths_at_its_top_Å": {"N–H, parting": 1.45}, "bader_charge_of_the_gas's_atoms_at_its_end_e": -1.01, "barrier_eV": {"r²SCAN+rVV10": 0.95, "rev-vdW-DF2": 0.91, "optB88-vdW": 0.94, "spread": "0.04 eV (4%)"}, "top_eV": {"r²SCAN+rVV10": -2.53, "rev-vdW-DF2": -2.12, "optB88-vdW": -1.8, "spread": "0.73 eV (29%)"}, "reaction_energy_eV": {"r²SCAN+rVV10": -3.47, "rev-vdW-DF2": -3.03, "optB88-vdW": -2.73, "spread": "0.74 eV (21%)"}, "vibrations": "calculated and estimated", "log10_prefactor_per_second_at_250_C": 13.3, "notes_on_the_results": {"doubts": ["By r²SCAN+rVV10 at 250 °C its H could return within a second, so its rate holds only if that H is carried off.", "Its reaction energy is that of a lower form of the product, to which no way was calculated."]}}, "log10_rate_of_the_fastest_reaction_per_site_per_second": {"r²SCAN+rVV10": [4.1, 5.3, 5.3], "rev-vdW-DF2": [4.6, 5.3, 5.3], "optB88-vdW": [4.2, 5.3, 5.3], "spread": [0.5, 0.0, 0.0]}, "other_reactions": [{"equation": "aniline → C₆H₆N* + H*, by C–H scission", "r²SCAN+rVV10": {"top_eV": -2.55, "reaction_energy_eV": -3.14}}]}, "Si₂N₂O": {"cell": "1.18 nm², 115 atoms before the gas, 1×1 k-points and 540 eV", "whole_molecule": {"held_by": "1 hydrogen bond between its H and the face's N", "shortest_distances_Å": {"its H to the face's N": 2.06}, "bader_charge_of_the_bound_molecule_e": 0.02, "binding_energy_eV": {"r²SCAN+rVV10": -0.84, "rev-vdW-DF2": -0.75, "optB88-vdW": -0.92, "HSE06-D3(BJ)": -0.91, "ωB97M-V": -0.84, "spread": "0.17 eV (20%)"}, "vibrations": "calculated", "desorption": {"log10_prefactor_per_second_at_250_C": 17.2, "log10_rate_constant_per_second": {"r²SCAN+rVV10": [8.5, 10.2, 11.3], "rev-vdW-DF2": [9.6, 11.0, 12.0], "optB88-vdW": [7.5, 9.4, 10.6], "HSE06-D3(BJ)": [7.7, 9.5, 10.8], "ωB97M-V": [8.5, 10.2, 11.3], "spread": [2.1, 1.6, 1.4]}}}, "fastest_reaction_by_r²SCAN+rVV10_at_250_C": {"equation": "NH₂* + aniline → NHPh* + NH₃", "doubts": ["Some of these results are doubtful; see the notes after them."], "sort": "condensation of its N–H with the face's N–H group", "lengths_at_its_top_Å": {"N–H, parting": 1.25, "H–N, forming": 1.36, "Si–N, forming": 1.89}, "barrier_eV": {"r²SCAN+rVV10": 1.6, "rev-vdW-DF2": 1.57, "optB88-vdW": 1.64, "HSE06-D3(BJ)": 1.65, "ωB97M-V": 1.66, "spread": "0.09 eV (6%)"}, "top_eV": {"r²SCAN+rVV10": 0.76, "rev-vdW-DF2": 0.82, "optB88-vdW": 0.72, "HSE06-D3(BJ)": 0.75, "ωB97M-V": 0.82, "spread": "0.10 eV (13%)"}, "reaction_energy_with_the_by_product_in_the_gas_eV": {"r²SCAN+rVV10": -0.23, "rev-vdW-DF2": -0.18, "optB88-vdW": -0.29, "HSE06-D3(BJ)": -0.28, "ωB97M-V": -0.28, "spread": "0.11 eV (48%)"}, "desorption_barrier_of_the_by_product_eV": {"r²SCAN+rVV10": 0.4, "rev-vdW-DF2": 0.38, "optB88-vdW": 0.43, "HSE06-D3(BJ)": 0.4, "ωB97M-V": 0.4, "spread": "0.05 eV (12%)"}, "vibrations": "calculated", "log10_prefactor_per_second_at_250_C": 11.4, "notes_on_the_results": {"doubts": ["Another proposed path, which might be lower, came to nothing in DFT."]}}, "log10_rate_of_the_fastest_reaction_per_site_per_second": {"r²SCAN+rVV10": [-9.7, -8.0, -6.8], "rev-vdW-DF2": [-9.8, -8.0, -7.2], "optB88-vdW": [-8.9, -7.2, -6.3], "HSE06-D3(BJ)": [-9.5, -7.8, -6.7], "ωB97M-V": [-10.4, -8.5, -7.3], "spread": [1.5, 1.3, 1.0]}, "other_reactions": [{"equation": "aniline → NHPh* + H*, by N–H scission, opening one of the face's Si–N bonds", "r²SCAN+rVV10": {"top_eV": 0.87, "reaction_energy_eV": -0.77}}, {"equation": "OH* + aniline → NHPh* + H₂O", "r²SCAN+rVV10": {"top_eV": 0.93, "reaction_energy_with_the_by_product_in_the_gas_eV": 0.13}}]}}, "inhibitor_layers": {"Ru(0001)": {"form": "a layer of C₆H₆N from aniline, held by N–Ru and C–Ru bonds (aniline → C₆H₆N* + ½ H₂)", "molecules_in_the_cell": 3, "molecules_per_nm2": 1.9, "height_Å": 2.6, "bonds_to_the_face": {"N–Ru": {"for_each_molecule": 1.0, "mean_Å": 2.14}, "C–Ru": {"for_each_molecule": 4.7, "mean_Å": 2.28}}, "share_of_the_face_hidden_from_above": 0.74, "widest_opening_from_above_Å": 3.6, "widest_opening_with_one_missing_Å": 6.8, "energy_of_adding_the_first_eV": {"r²SCAN+rVV10": -2.85, "rev-vdW-DF2": -2.47, "optB88-vdW": -2.26, "spread": "0.59 eV (21%)"}, "loss_by_H₂": {"equation": "C₆H₆N* + H₂ → aniline + H*", "doubts": ["Some of these results are doubtful; see the notes after them."], "top_eV": {"rev-vdW-DF2": -0.07, "optB88-vdW": 0.04}, "note": "In r²SCAN+rVV10 its top is crossed far faster than this, and the rate is set by the escape of what leaves.", "reaction_energy_with_the_by_product_adsorbed_eV": {"rev-vdW-DF2": -0.86, "optB88-vdW": -0.77}, "reaction_energy_with_the_by_product_in_the_gas_eV": {"r²SCAN+rVV10": 1.84, "rev-vdW-DF2": 1.58, "optB88-vdW": 1.45, "spread": "0.39 eV (21%)"}, "vibrations": "calculated", "log10_rate_per_molecule_per_second": {"r²SCAN+rVV10": [-14.5, -9.3, -6.3], "rev-vdW-DF2": [-10.7, -6.8, -4.2], "optB88-vdW": [-9.2, -5.6, -3.2], "spread": [5.3, 3.7, 3.1]}, "notes_on_the_results": {"doubts": ["The layer is crowded, in that its weakest molecule gains 0.5 eV less than a lone one in r²SCAN+rVV10. Any one molecule's loss can relieve that, so a fast loss may only thin the layer."]}}}, "Si₂N₂O": {"no_layer": "No layer was built, since by r²SCAN+rVV10 the whole molecule leaves within a second even at 100 °C, and no reaction that was found would leave a lasting product within an hour at 1 kPa and up to 400 °C."}}, "precursor_on_a_full_layer": {"Ru(0001)": {"cell": "1.57 nm², with 139 atoms in the slab and its layer, 2×2 k-points and a cutoff of 510 eV", "not_searched": ["No further reaction was searched, since in the learned potential the precursor reacts freely with the face itself."], "whole_molecule": {"held_by": "no bond or hydrogen bond, going by distances", "shortest_distances_Å": {"its H to the face's Ru": 2.76}, "height_of_its_Ru_above_the_undisturbed_layer's_highest_heavy_atom_Å": 3.2, "bader_charge_of_the_bound_molecule_e": -0.05, "binding_energy_eV": {"r²SCAN+rVV10": -1.04, "rev-vdW-DF2": -0.87, "optB88-vdW": -1.16, "spread": "0.29 eV (28%)"}, "vibrations": "estimated", "desorption": {"log10_prefactor_per_second_at_250_C": 18.2, "log10_rate_constant_per_second": {"r²SCAN+rVV10": [7.2, 9.3, 10.8], "rev-vdW-DF2": [9.2, 11.0, 12.1], "optB88-vdW": [5.8, 8.2, 9.8], "spread": [3.4, 2.8, 2.3]}}}, "fastest_reaction_by_r²SCAN+rVV10_at_250_C": {"equation": "Ru(EtCp)₂ → C₁₄H₁₇Ru* + H*, by C–H scission", "doubts": ["Some of these results are doubtful; see the notes after them."], "sort": "scission of one of its C–H bonds", "lengths_at_its_top_Å": {"C–H, parting": 1.45}, "barrier_eV": {"r²SCAN+rVV10": 0.27, "rev-vdW-DF2": 0.42, "optB88-vdW": 0.59, "spread": "0.32 eV (119%)"}, "top_eV": {"r²SCAN+rVV10": -0.77, "rev-vdW-DF2": -0.44, "optB88-vdW": -0.57, "spread": "0.33 eV (43%)"}, "reaction_energy_eV": {"r²SCAN+rVV10": -1.58, "rev-vdW-DF2": -1.19, "optB88-vdW": -1.29, "spread": "0.39 eV (25%)"}, "vibrations": "estimated", "log10_prefactor_per_second_at_250_C": 12.8, "notes_on_the_results": {"doubts": ["By r²SCAN+rVV10 at 250 °C its H could return within a second, so its rate holds only if that H is carried off."]}}, "log10_rate_of_the_fastest_reaction_per_site_per_second": {"r²SCAN+rVV10": [4.2, 4.1, 4.1], "rev-vdW-DF2": [4.1, 3.7, 3.0], "optB88-vdW": [4.2, 4.1, 3.8], "spread": [0.1, 0.4, 1.1]}}}, "precursor_on_a_layer_with_one_molecule_missing": {"Ru(0001)": {"cell": "1.57 nm², with 126 atoms in the slab and its layer, 2×2 k-points and a cutoff of 510 eV", "not_searched": ["No further reaction was searched, since in the learned potential the precursor reacts freely with the face itself."], "whole_molecule": {"held_by": "bonding of its Ru to the face's Ru and bonding of its C to the face's Ru", "shortest_distances_Å": {"its C to the face's Ru": 2.17, "its Ru to the face's Ru": 2.52}, "height_of_its_Ru_above_the_undisturbed_layer's_highest_heavy_atom_Å": 0.0, "bader_charge_of_the_bound_molecule_e": -0.59, "binding_energy_eV": {"r²SCAN+rVV10": -1.99, "rev-vdW-DF2": -1.62, "optB88-vdW": -1.64, "spread": "0.37 eV (19%)"}, "vibrations": "estimated", "desorption": {"log10_prefactor_per_second_at_250_C": 19.0, "log10_rate_constant_per_second": {"r²SCAN+rVV10": [-4.4, 0.1, 3.1], "rev-vdW-DF2": [0.0, 3.7, 6.1], "optB88-vdW": [-0.2, 3.5, 6.0], "spread": [4.4, 3.6, 3.0]}}}, "fastest_reaction_by_r²SCAN+rVV10_at_250_C": {"equation": "Ru(EtCp)₂ → C₁₄H₁₇Ru* + H*, by C–H scission", "sort": "scission of one of its C–H bonds", "lengths_at_its_top_Å": {"C–H, parting": 1.45}, "barrier_eV": {"r²SCAN+rVV10": 0.37, "rev-vdW-DF2": 0.4, "optB88-vdW": 0.53, "spread": "0.16 eV (43%)"}, "top_eV": {"r²SCAN+rVV10": -1.63, "rev-vdW-DF2": -1.22, "optB88-vdW": -1.11, "spread": "0.52 eV (32%)"}, "reaction_energy_eV": {"r²SCAN+rVV10": -2.4, "rev-vdW-DF2": -1.94, "optB88-vdW": -1.83, "spread": "0.57 eV (24%)"}, "vibrations": "estimated", "log10_prefactor_per_second_at_250_C": 12.6}, "log10_rate_of_the_fastest_reaction_per_site_per_second": {"r²SCAN+rVV10": [4.2, 4.1, 4.1], "rev-vdW-DF2": [4.2, 4.1, 4.1], "optB88-vdW": [4.2, 4.1, 4.1], "spread": [0.0, 0.0, 0.0]}}}, "comparison": {"about": "These are calculated steps on ideal slabs, and no forecast of whether or where a film grows, even where the methods agree. A rule that we built on such steps called 22 of 50 published cases of selective deposition rightly (44%), where always saying “no selectivity” gets 25. What follows comes from the same states as the rates above. The precursor's uptake is how often an empty site gains it for at least a second. Where the bound molecule stays that long, every collision is assumed to count, less any that a calculated saddle before that state turns back. Otherwise it's the collisions times the chance of its likeliest reaction that leaves its central atom there. It has a range where a product can fall back or carry that atom off, or where the whole molecule, if it ignored its neighbours, would fill most sites but leaves within a second, as the further step that uses that state up takes a second or no time. Where r²SCAN+rVV10 has a by-product leave within that second, its calculated exit is the further step, and gives no range. By our own criterion the inhibitor stays where a lone molecule takes the layer's form within 100 s at 100 Pa, and then can't return to the gas within a second. A form that loses an H to a metal, or an acidic one to a bare metallic nitride's N or a metal's adsorbed O (whose hop to the metal is assumed), stays instead unless it's over 0.2 eV uphill in free energy, with that H adsorbed or gone as H₂ at 0.1 Pa, and always where we lack the H's energy. The layer is then taken to be complete, unless heat removes one of its molecules, or takes one over the top of a scission on a metal (other than a β hydrogen's), within a second, which may only thin it, and the precursor then has no rate. Nor has it where a form that wouldn't last crosses such a top, or loses one of two fragments other than H, sooner than it returns to the gas. Otherwise, where no form stays the surface is taken to be clean, though a few molecules may still break there, and where only another form does, whose layer wasn't calculated, the precursor has no rate. A layer is full by our own cut-off on what a further molecule gains, and a missing molecule's site is as it was before the inhibitor came. Further bonds, cross-links and reactions of a molecule's leftover ligands are left out, and only a few sorts of loss were searched. A form that has given off a by-product is assumed not to return, though on a hydroxylated oxide it might, by taking a neighbouring OH's proton.", "the_inhibitor's_fate": {"Ru(0001)": {"note": "These leave out its decomposition, which has no calculated rate.", "r²SCAN+rVV10": ["stays unless it decomposes", "stays unless it decomposes", "stays unless it decomposes"], "rev-vdW-DF2": ["stays unless it decomposes", "stays unless it decomposes", "stays unless it decomposes"], "optB88-vdW": ["stays unless it decomposes", "stays unless it decomposes", "stays unless it decomposes"]}, "Si₂N₂O": {"r²SCAN+rVV10": ["reacts too slowly to stay", "reacts too slowly to stay", "reacts too slowly to stay"], "rev-vdW-DF2": ["reacts too slowly to stay", "reacts too slowly to stay", "reacts too slowly to stay"], "optB88-vdW": ["reacts too slowly to stay", "reacts too slowly to stay", "reacts too slowly to stay"], "HSE06-D3(BJ)": ["reacts too slowly to stay", "reacts too slowly to stay", "reacts too slowly to stay"], "ωB97M-V": ["reacts too slowly to stay", "reacts too slowly to stay", "reacts too slowly to stay"]}}, "log10_of_the_precursor's_uptake_on_Ru(0001)_over_that_on_Si₂N₂O": {"without the inhibitor": {"r²SCAN+rVV10": [23.9, 19.2, 16.1], "rev-vdW-DF2": [23.8, 19.1, 16.1], "optB88-vdW": [20.8, 16.7, 14.0], "spread": [3.1, 2.5, 2.1]}}, "at_250_C": {"the inhibitor": "By r²SCAN+rVV10, on Ru(0001) the inhibitor stays unless it decomposes, and on Si₂N₂O it reacts too slowly to stay. On Ru(0001) one more molecule would still lower the free energy, by about 0.2 eV, so a real layer may be denser, and may block better. On Ru(0001) no rate is given for the layer's loss by heat. The film's own surface is like Ru(0001), so in this model further doses of the inhibitor would fare on the film as they do there.", "without the inhibitor": "By r²SCAN+rVV10, on Ru(0001) the precursor binds by 3.2 eV and stays, and is assumed to be taken up at every collision, which is an upper limit, as any barrier on its way in is left out. On Ru(0001) its bound state already has a bond far longer than in the gas, and so is partly reacted. On Si₂N₂O the precursor is taken up by reacting (N–H* + Ru(EtCp)₂ → N–Ru(EtCp)* + EtCpH), at under 10^-10 s⁻¹. On Si₂N₂O part of that reaction's way has no calculated top, so the rate may be too high. Its calculated uptake is at least tenfold faster on Ru(0001) by all 3 methods."}}, "run_times": {"about": "Measured hours of all the calculations that this pair draws on, most of which other records share. A card is a GPU.", "programs": ["dft", "dft", "PET-MAD-S 1.6.0", "dft-python", "simple-dftd3 1.7"], "r²SCAN+rVV10": {"core_hours": 1683.42, "card_hours": 0.26}, "rev-vdW-DF2": {"core_hours": 149.26}, "optB88-vdW": {"core_hours": 152.76}, "HSE06-D3(BJ)": {"core_hours": 43.75}, "ωB97M-V": {"core_hours": 137.76, "card_hours": 0.01}, "searches, and other runs": {"core_hours": 620.67, "card_hours": 0.33}}}